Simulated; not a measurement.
{"formula": "RbScO2", "space_group": "R-3m", "property": "large polarons", "method": {"name": "r²SCAN, by Fröhlich's model and Feynman's solution of it, from the band masses, the Born charges and the vibrations at Γ", "program": "dft", "known_error": "In our tests on six simple semiconductors and halides, the electrons' coupling lay within 20% of the value that follows from measurements in five (listed by Devreese, arXiv:cond-mat/0004497) and was half of it in CuCl (whose measured phonon we took from memory), and holes, edges of d or f bands and compounds of Pb, Bi or Po weren't tested."}, "notes": ["Masses are in electron masses, at the polar phonons' energy from each band edge, and α is the Fröhlich coupling. The model leaves out short-range forces, which can trap a carrier whatever its α.", "Here k is in the reciprocal vectors of the cell that is given.", "The remaining notes are on the crystal's structure and ground state.", "The gap in r²SCAN is typically 20 to 30% too narrow, by our tests."], "values": {"electron_frohlich_coupling": 2.44, "electron_polaron_binding_meV": 168, "electron_polaron_mass_m_e": 1.1, "hole_frohlich_coupling": null, "hole_polaron_binding_meV": null, "hole_polaron_mass_m_e": null, "mean_longitudinal_polar_phonon_meV": 67}, "structure": {"cell": {"a": 3.25, "c": 19.21}, "sites": [["Rb", "3a", 0, 0, 0], ["Sc", "3b", 0, 0, 0.5], ["O", "6c", 0, 0, 0.2226]], "relaxed_in": "r²SCAN", "starting_structure": "a calculated one from the Materials Project"}, "ground_state": {"method": "r²SCAN", "program": "dft", "energy_above_hull_meV_per_atom": 0, "magnetic_order": "none"}, "notes_on_the_results": {"notes": ["ε∞ is 3.75 and ε₀ is 17.3, and 1/ε∞ − 1/ε₀, as a mean over directions, is 0.207. The longitudinal polar modes that screen most lie between 49 and 74 meV.", "Electrons, at the zone-boundary point k = (0, 0.5, 1): the conductivity mass is 0.63, and α uses ⟨√m⟩² = 0.67. Summed over the polar modes, α is 2.44, and with a mean phonon of 67 meV the length √(ħ/2mω) is 9.2 Å. The polaron is bound by 168 meV, and its mass is 1.1. By direction and band, the masses run from about 0.43 to 1.4 or more, so one mass stands for them only roughly.", "Holes, at Γ: the conductivity mass is 2.0, and α uses ⟨√m⟩² = 2.2, over 2 bands. Summed over the polar modes, α is 4.38, and with a mean phonon of 66 meV the length √(ħ/2mω) is 5.1 Å. The polaron is bound by 310 meV, and its mass is 6.3. The bands' mixing, which is left out, would make the polaron heavier. By direction and band, the masses run from about 1.3 to 5.3 or more, so one mass stands for them only roughly. So heavy a carrier, with so short a length, may really be a small polaron, which this model doesn't describe. None of these numbers for the holes counts as a value, since in r²SCAN another valley at a point near k = (0.25, 0, 0.97), or a flat stretch of the band, lies within 0.05 eV of their edge, and the model leaves that out."]}, "run_times": {"this_property": ["r²SCAN DFPT Γ-point phonons, permittivity and Born charges with their ground state (4 atoms, 196 k-points, further k-points of its own for the field's response): 19 s on 4 vCPUs (AMD EPYC).", "r²SCAN single point with band energies, 5 runs (4 atoms, 196 k-points): from 4 s (bands at 4 k-points) to 6 s (bands at 98 k-points) on 4 vCPUs (AMD EPYC), summing to 25 s.", "Together these used 2.9 vCPU-minutes."]}}